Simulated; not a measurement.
{"formula": "Rb2Na2BaSb2", "space_group": "R-3m", "property": "band gap", "method": {"name": "HSE06, without phonons or spin–orbit coupling, but for the values that name the coupling", "program": "dft", "known_error": "In our tests on 150 semiconductors to which it gave 1 to 4 eV, HSE06 missed the measured gap by 0.3 eV on average, and was up to about 1 eV too narrow in ionic ones."}, "notes": ["The change that spin–orbit coupling makes to the gap is from HSE06 made self-consistent with it.", "In our tests on 16 gaps under 4 eV, HSE06 with the coupling was 0.2 eV narrower than measured on average, and it can be 1 eV narrower in an ionic crystal.", "Coordinates of k are in the reciprocal axes of the conventional cell."], "structure": {"cell": {"a": 5.499, "c": 29.662}, "sites": [["Rb", "6c", 0, 0, 0.1337], ["Na", "6c", 0, 0, 0.3885], ["Ba", "3a", 0, 0, 0], ["Sb", "6c", 0, 0, 0.2669]], "relaxed_in": "r²SCAN+rVV10", "starting_structure": "a calculated one from the Alexandria database"}, "values": {"band_gap_eV": 1.31, "gap_type": "indirect", "valence_top_at": "zone-boundary point k = (0, 0, 1.5)", "conduction_bottom_at": "Γ", "least_direct_gap_eV": 1.42, "least_direct_gap_at": "Γ", "band_gap_with_spin_orbit_eV": 1.11, "least_direct_gap_with_spin_orbit_eV": 1.23}, "ground_state": {"method": "r²SCAN+rVV10", "program": "dft", "energy_above_hull_meV_per_atom": 24, "band_gap_eV": 1.14, "band_gap_with_spin_orbit_eV": 0.96, "magnetic_order": "none"}, "run_times": {"this_property": ["HSE06 single point with band energies, 2 runs (7 atoms): 9 s (16 k-points, bands at 1 k-point) and 31 s (64 k-points, bands at 5 k-points) on 16 vCPUs (Intel Xeon).", "HSE06+SOC single point with band energies (7 atoms, 16 k-points, bands at 1 k-point): 61 s on 16 vCPUs (Intel Xeon).", "Together these used 27 vCPU-minutes."]}}